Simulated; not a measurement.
{"formula": "Ce6Mg23P", "space_group": "Fm-3m", "property": "relaxed structure and formation energy", "method": {"name": "r²SCAN", "program": "dft", "known_error": "On alloys and other crystals with few anions or none in our tests, it missed measured formation enthalpies by 0.05 eV per atom and volumes by 1.5% on average. Its competing phases and elements may have used any of our builds. Put on one zero, their energies agreed within 0.13 meV per atom in nine of ten, but about one magnetic run in fifty ended in another state."}, "notes": ["A learned potential took the relaxation's first steps, and DFT finished it. No distortion of lower symmetry was looked for, except any that an order of spins or orbitals brings, so the crystal may be unstable against one.", "The states at the Fermi level are averaged over about 0.1 eV.", "A label such as Mg1 counts that element's sites, in the structure's order.", "The formation energy is relative to fcc Ce, hcp Mg and black P (measured enthalpies usually start from red P or else from white P, which lies higher).", "Our list of phases has no other structure of this formula, so none was compared.", "r²SCAN leaves the 4f electron of trivalent Ce at the Fermi level, which can make an insulator a metal. A partly filled 4f shell has several states in r²SCAN, and a calculation can end in one that is up to 0.1 eV per atom above the lowest.", "r²SCAN can give a metal moments that are too large, or that the real one lacks, and can choose the wrong order.", "The moment on Ce is the spin alone, without the orbital moment, which opposes the spin and is usually larger."], "caution": "Some of these results are doubtful; see the notes after them.", "structure": {"cell": {"a": 14.541}, "sites": [["Ce", "24e", 0.3, 0, 0], ["Mg", "4a", 0, 0, 0], ["Mg", "24d", 0, 0.25, 0.25], ["Mg", "32f", 0.1216, 0.1216, 0.1216], ["Mg", "32f", 0.328, 0.328, 0.328], ["P", "4b", 0.5, 0.5, 0.5]], "relaxed_in": "r²SCAN", "before_relaxation": {"source": "a measured one from the Crystallography Open Database", "space_group": "Fm-3m", "cell": {"a": 14.552}, "sites": [["Ce", "24e", 0.2984, 0, 0], ["Mg", "4a", 0, 0, 0], ["Mg", "24d", 0, 0.25, 0.25], ["Mg", "32f", 0.1187, 0.1187, 0.1187], ["Mg", "32f", 0.3267, 0.3267, 0.3267], ["P", "4b", 0.5, 0.5, 0.5]]}}, "values": {"formation_energy_eV_per_atom": -0.198, "energy_above_hull_meV_per_atom": 0, "cohesive_energy_eV_per_atom": 2.42, "band_gap_eV": 0.0, "states_at_fermi_level_per_eV_per_atom": 0.6, "unenhanced_sommerfeld_coefficient_mJ_per_K2_per_mol_of_atoms": 1.42, "density_g_per_cm3": 3.09, "volume_Å3_per_atom": 25.62, "magnetic_order": "ferromagnetic", "kind_of_order_is_decided_in_this_method": false, "net_moment_μB_per_formula_unit": 8.11, "dimensions_of_bonding": 3, "is_polar": false, "nearest_neighbours_Å": {"Ce–P": 2.91, "Mg–Mg": 2.97}, "neighbours": {"Ce": "1 P at 2.91 Å and 12 Mg (4 at 3.56, 4 at 3.60 and 4 at 3.71 Å)", "Mg1": "8 Mg at 3.06 Å [cube]", "Mg2": "8 Mg (4 at 2.97 and 4 at 3.18 Å) and 4 Ce at 3.71 Å [icosahedron]", "Mg3": "10 Mg at 3.06 to 3.54 Å and 3 Ce at 3.60 Å", "Mg4": "9 Mg (3 at 2.97, 3 at 3.17 and 3 at 3.21 Å) and 3 Ce at 3.56 Å [icosahedron]", "P": "6 Ce at 2.91 Å [PCe₆ octahedron]"}, "lowest_mixture_of_other_formulas": [{"formula": "Ce5Mg41", "space_group": "I4/m", "share_of_atoms": 0.472, "formation_energy_eV_per_atom": -0.053, "structure_is_from": "the Materials Project"}, {"formula": "CeMg3", "space_group": "Fm-3m", "share_of_atoms": 0.462, "formation_energy_eV_per_atom": -0.096, "structure_is_from": "the Materials Project"}, {"formula": "CeP", "space_group": "Fm-3m", "share_of_atoms": 0.067, "formation_energy_eV_per_atom": -1.767, "structure_is_from": "the Materials Project"}], "energy_above_that_mixture_meV_per_atom": -11}, "measured": ["Measured at 298 K: a = 14.552 Å (Wrubl et al., Inorganic Chemistry, 2015; COD 4344479). The relaxed volume is 0.2% smaller. In the measured cell, the relaxed fractional coordinates put every atom within 0.08 Å of its measured place.", "Measured: volume 25.68 Å³/atom (298 K, diffraction)."], "notes_on_the_results": {"notes": ["The hull is built from a list of measured and predicted phases of these elements, in the same method. Most of those were relaxed by a learned potential and then loosely by DFT, which in a few left the potential's cell as it was. Where a further search of such a phase's structure and magnetic order ended lower and lowers the hull, that result counts.", "The relaxed crystal is itself among the listed phases, one from the Materials Project, and the Materials Project or the COD lists a sample in its space group.", "The magnetic order is undecided, since the lowest states are too close to rank with confidence."]}, "run_times": {"relaxation_and_ground_state": ["r²SCAN single point (30 atoms, 16 k-points, spin-polarised): 94 s on 4 vCPUs (AMD EPYC).", "r²SCAN single point, 14 runs (spin-polarised): from 50 s (30 atoms, 4×4×4 k-mesh, light settings) to 21 min (60 atoms, 32 k-points, light settings) on 16 vCPUs (AMD EPYC), summing to 75 min.", "r²SCAN single point (60 atoms, 64 k-points, spin-polarised): 47 min on 32 vCPUs (Intel Xeon).", "r²SCAN relaxation (30 atoms, 4×4×4 k-mesh, spin-polarised, 4 steps): 2.5 min on 16 vCPUs (AMD EPYC).", "r²SCAN single point (30 atoms, 4×4×4 k-mesh, light settings): 20 s on 4 vCPUs (AMD EPYC).", "r²SCAN single point, with its SCF unconverged (60 atoms, 64 k-points, spin-polarised): 36 min on 16 vCPUs (AMD EPYC).", "r²SCAN single point with band energies (30 atoms, 128 k-points, bands at 32 k-points, spin-polarised): 2.2 min on 16 vCPUs (AMD EPYC).", "Together these used 56 vCPU-hours."]}}